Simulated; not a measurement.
{"formula": "TlCr3O8", "space_group": "C2/m", "property": "magnetic ordering temperature, exchange couplings and magnons", "method": {"name": "r²SCAN+U (U = 1 eV on Cr) fit to collinear orders' energies, with a classical Monte Carlo", "program": "The DFT code and UppASD 6.0.2", "known_error": "On oxides and fluorides with a U it was mostly too low, and came within a quarter of the measured ordering temperature for 7 of 9 in our first test but only 1 of 11 in a second, where it gave 0.1 to 2 times the measured one, and it was far too high for a ferromagnetic iodide."}, "notes": ["These values belong to the calculated collinear order, which may well not be the real one, and another order would have others.", "The couplings are from the energies of collinear orders, with the relaxed crystal held. 10 runs were made, in cells of up to 24 atoms. The k-meshes have 24 to 36 points.", "The model leaves out anisotropy, which can hold a collinear order against a small gain.", "The Curie–Weiss temperature is much rougher than an ordering temperature, and can have the wrong sign where couplings compete.", "A coupling's neighbours are the number of such pairs that an atom of its first site has, on average.", "With the same couplings, quantum spins S would have mean-field and Curie–Weiss temperatures (S + 1)/S times as large as these classical ones.", "With a U the couplings and magnons may still be too strong. Classical spins order too low, which can hide that in the temperature.", "An element's sites are numbered as they come in the structure.", "The values leave out spin–orbit coupling.", "The remaining notes are on the crystal's structure and ground state.", "In our tests on oxides, the gap in r²SCAN with a U missed measured ones by 0.5 eV on average, and was about as often too wide as too narrow.", "r²SCAN+U can choose the wrong magnetic order, or give one to a crystal that really has none."], "caution": "Some of these results are doubtful; see the notes after them.", "structure": {"cell": {"a": 8.621, "b": 5.455, "c": 7.803, "beta": 95.6}, "sites": [["Tl", "2a", 0, 0, 0], ["Cr", "2c", 0, 0, 0.5], ["Cr", "4i", 0.3749, 0, 0.7005], ["O", "4i", 0.2243, 0, 0.5558], ["O", "4i", 0.3235, 0, 0.892], ["O", "8j", 0.0182, 0.249, 0.3228]], "relaxed_in": "r²SCAN+U (U = 1 eV on Cr)", "starting_structure": "a calculated one from the Materials Project"}, "values": {"neel_temperature_K": null, "mean_field_temperature_K": null, "curie_weiss_temperature_K": -9.2, "model_keeps_the_order": false, "magnon_bandwidth_meV": null, "mean_spins_with_what_they_induce_μB": {"Cr1": 3.0}, "chief_couplings": [{"pair": "Cr1–Cr1", "distance_Å": 5.1, "neighbours": 4, "spins": "half opposed", "J_meV": 1.88}, {"pair": "Cr1–Cr1", "distance_Å": 5.46, "neighbours": 2, "spins": "opposed", "J_meV": -5.02}, {"pair": "Cr1–Cr1", "distance_Å": 7.8, "neighbours": 2, "spins": "parallel", "J_meV": 0.07}, {"pair": "Cr1–Cr1", "distance_Å": 8.96, "neighbours": 4, "spins": "half opposed", "J_meV": 0.0}]}, "ground_state": {"method": "r²SCAN+U", "program": "dft", "energy_above_hull_meV_per_atom": 0, "magnetic_order": "antiferromagnetic"}, "notes_on_the_results": {"notes": ["They are fitted to E = −Σ J e·e over pairs of unit vectors, so a positive J favours parallel spins. There are 4 couplings, out to 9.0 Å, which take in those of longer bonds. The fit has no separate term for one bond within that reach, at 8.62 Å, so its coupling is either missing or taken in by others. The fit misses the energies by 0.00 meV per spin, where those energies span 14 meV per spin.", "All of one atom's couplings add up to: Cr1 +10.2 meV. In such a sum each counts as positive where it favours this order. In the model, parallel spins lie 6.3 meV per spin above this order, with the structure held.", "Cooled in UppASD, the model ends in a spiral or canted state, 0.35 meV per spin below this order. That gain is 6.5% of the cooled state's energy. In that state the Cr1–Cr1 pairs at 5.10 Å that are opposed in this order have a mean cosine of +0.15, and the Cr1–Cr1 pairs at 5.10 Å that are parallel in this order have a mean cosine of +0.22.", "In a classical Monte Carlo (UppASD) the cooled state orders at 11 K, against 42 K in mean field. Since that state isn't the collinear order that was calculated, neither of its temperatures is given as a value. In one direction its order has next to no stiffness, since its layers or chains are hardly coupled or since couplings cancel, and a lone layer or chain of such spins never quite orders. So the Monte Carlo's figure is only an estimate: the temperature at which the order spreads across the finite sample that was simulated, or across one of its layers. Whether and where the real crystal orders would depend on its anisotropy and on quantum fluctuations, which are left out."]}, "run_times": {"this_property": ["r²SCAN+U single point, 4 runs (24 atoms, spin-polarised): from 12 s (30 k-points) to 21 s (36 k-points) on 16 vCPUs (Intel Xeon), summing to 64 s.", "r²SCAN+U single point, 6 runs (24 atoms, 24 k-points, spin-polarised): 32 to 45 s each on 4 vCPUs (Intel Xeon), summing to 3.9 min.", "UppASD, classical Heisenberg Monte Carlo temperature scan with the model's ground state (2 spins and 12 couplings per cell, supercells of some thousands of spins): 32 s on 16 vCPUs (AMD EPYC).", "Together these used 41 vCPU-minutes."]}}